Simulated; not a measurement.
{"material": "amorphous Be₀.₉Ge₀.₁O₁.₁ on 4H-SiC", "family": "amorphous insulators on GaN and silicon carbide", "design": {"channel": "4H-SiC", "host": "Be", "guest": "Ge", "share": 0.1, "nitrogen": 0}, "what": "one periodic stack of amorphous Be₀.₉Ge₀.₁O₁.₁ and 4H-SiC(0001), with two interfaces", "formula": "Be58C120Ge6H24O82Si120", "method": "Quenched from the melt with the learned potential PET-MAD, and partly relaxed in r²SCAN with the channel's inner planes held. The barriers use this stack's line-up, HSE06 edges for the channel, and dielectric-dependent PBE0 edges for the vibrating glass. The channel is two mirrored halves, whose backs are capped with hydrogen and face each other across a gap.", "check_against_measurements": {"summary": "Barriers for holes were compared with 18 photoemission values from three groups, mostly of simple oxides on GaN. A change of insulator within one group's values was 0.63 eV off, against 1.03 eV for predicting no change, but among the metal oxides alone it was hardly better than predicting no change. Barriers for electrons failed the same check (1.6 eV off, no better than no change), and oxynitrides, the interface's own dipole and the other properties are unchecked.", "properties": {"barrier for holes": {"bar": "missed, with an error in a change of 0.63 eV, where 0.5 was allowed and predicting no change gives 1.03", "least_change_taken_as_resolved": "0.65 eV"}}, "failed": {"barrier for electrons": "an error in a change of 1.63 eV, against a bar of 0.50 and 1.60 for predicting no change"}}, "known_limit": "Against 12 measured cases on GaN and SiC, ten of this method's conduction edges were within about 0.8 eV, as often high as low. MgO's was about 3 eV too low, and that of an oxide of Al and Ti 1.5 eV too high. So a change in the barrier for electrons between insulators was no better than predicting none.", "caveats": ["By our own rule, a cell is partly crystallised if its cations' strongest Bragg peak is over half a perfect crystal's. Glassy ones have 0.15 to 0.4 of it, and some lie between.", "The hybrid's gaps of these glasses can miss those of real films by about 2 eV either way. Silica's is 9.9 eV against a measured 8.9 (Afanas'ev and Stesmans, 2000), and MgO's barriers on GaN are 2.3 eV for holes and 0.1 for electrons, against a measured 1.2 and 2.8 (Supardan and colleagues, 2019)."], "quench_ps": 15.0, "partly_crystallised": false, "strongest_bragg_peak_of_the_cations": 0.134, "barriers_ev": {"electrons": 2.306, "holes": 1.954}, "r2scan_gap_at_one_k_point_ev": 0.02, "largest_force_left_ev_angstrom": 0.055, "structure_from_learned_potential": {"lattice_angstrom": [[9.228, 5.328, 0.0], [-9.228, 5.328, 0.0], [0.0, 0.0, 43.626]], "sites_fractional": [["Si", 0.9957, 0.5064, 0.6282], ["Si", 0.1645, 0.837, 0.6258], ["Si", 0.9976, 0.0019, 0.6285], ["Si", 0.1709, 0.3367, 0.6296], ["Si", 0.3236, 0.6673, 0.6276], ["Si", 0.3362, 0.1677, 0.6297], ["Si", 0.5012, 0.5055, 0.6305], ["Si", 0.6528, 0.83, 0.6289], ["Si", 0.4911, 0.9949, 0.6284], ["Si", 0.6734, 0.3447, 0.63], ["Si", 0.8365, 0.6747, 0.6266], ["Si", 0.8291, 0.1627, 0.6312], ["C", 0.1617, 0.6685, 0.6123], ["C", 0.3318, 0.0027, 0.613], ["C", 0.1672, 0.1675, 0.6148], ["C", 0.3338, 0.5046, 0.6144], ["C", 0.493, 0.8327, 0.6127], ["C", 0.5001, 0.337, 0.6157], ["C", 0.6658, 0.6705, 0.6143], ["C", 0.8276, 0.9979, 0.615], ["C", 0.6637, 0.1674, 0.6168], ["C", 0.8335, 0.5062, 0.6121], ["C", 0.0007, 0.84, 0.6124], ["C", 0.9972, 0.3342, 0.6166], ["Si", 0.1657, 0.6667, 0.5699], ["Si", 0.3333, 0.0008, 0.5702], ["Si", 0.1671, 0.1667, 0.5711], ["Si", 0.3337, 0.5008, 0.571], ["Si", 0.4989, 0.8331, 0.5702], ["Si", 0.5, 0.3342, 0.5716], ["Si", 0.6661, 0.6672, 0.5709], ["Si", 0.832, 0.9994, 0.5712], ["Si", 0.6664, 0.1669, 0.5718], ["Si", 0.8333, 0.5009, 0.57], ["Si", 0.0001, 0.8346, 0.5698], ["Si", 0.9991, 0.3331, 0.5718], ["C", 0.1667, 0.5, 0.5561], ["C", 0.3333, 0.8333, 0.5561], ["C", 0.1667, 1.0, 0.5561], ["C", 0.3333, 0.3333, 0.5561], ["C", 0.5, 0.6667, 0.5561], ["C", 0.5, 0.1667, 0.5561], ["C", 0.6667, 0.5, 0.5561], ["C", 0.8333, 0.8333, 0.5561], ["C", 0.6667, 1.0, 0.5561], ["C", 0.8333, 0.3333, 0.5561], ["C", 0.0, 0.6667, 0.5561], ["C", 0.0, 0.1667, 0.5561], ["Si", 0.1667, 0.5, 0.5127], ["Si", 0.3333, 0.8333, 0.5127], ["Si", 0.1667, 1.0, 0.5127], ["Si", 0.3333, 0.3333, 0.5127], ["Si", 0.5, 0.6667, 0.5127], ["Si", 0.5, 0.1667, 0.5127], ["Si", 0.6667, 0.5, 0.5127], ["Si", 0.8333, 0.8333, 0.5127], ["Si", 0.6667, 1.0, 0.5127], ["Si", 0.8333, 0.3333, 0.5127], ["Si", 0.0, 0.6667, 0.5127], ["Si", 0.0, 0.1667, 0.5127], ["C", 0.1667, 0.6667, 0.4983], ["C", 0.3333, 0.0, 0.4983], ["C", 0.1667, 0.1667, 0.4983], ["C", 0.3333, 0.5, 0.4983], ["C", 0.5, 0.8333, 0.4983], ["C", 0.5, 0.3333, 0.4983], ["C", 0.6667, 0.6667, 0.4983], ["C", 0.8333, 0.0, 0.4983], ["C", 0.6667, 0.1667, 0.4983], ["C", 0.8333, 0.5, 0.4983], ["C", 0.0, 0.8333, 0.4983], ["C", 0.0, 0.3333, 0.4983], ["Si", 0.1667, 0.6667, 0.455], ["Si", 0.3333, 0.0, 0.455], ["Si", 0.1667, 0.1667, 0.455], ["Si", 0.3333, 0.5, 0.455], ["Si", 0.5, 0.8333, 0.455], ["Si", 0.5, 0.3333, 0.455], ["Si", 0.6667, 0.6667, 0.455], ["Si", 0.8333, 0.0, 0.455], ["Si", 0.6667, 0.1667, 0.455], ["Si", 0.8333, 0.5, 0.455], ["Si", 0.0, 0.8333, 0.455], ["Si", 0.0, 0.3333, 0.455], ["C", 1.0, 0.5, 0.4407], ["C", 0.1667, 0.8333, 0.4407], ["C", 0.0, 0.0, 0.4407], ["C", 0.1667, 0.3333, 0.4407], ["C", 0.3333, 0.6667, 0.4407], ["C", 0.3333, 0.1667, 0.4407], ["C", 0.5, 0.5, 0.4407], ["C", 0.6667, 0.8333, 0.4407], ["C", 0.5, 1.0, 0.4407], ["C", 0.6667, 0.3333, 0.4407], ["C", 0.8333, 0.6667, 0.4407], ["C", 0.8333, 0.1667, 0.4407], ["Si", 1.0, 0.5, 0.3973], ["Si", 0.1667, 0.8333, 0.3973], ["Si", 0.0, 0.0, 0.3973], ["Si", 0.1667, 0.3333, 0.3973], ["Si", 0.3333, 0.6667, 0.3973], ["Si", 0.3333, 0.1667, 0.3973], ["Si", 0.5, 0.5, 0.3973], ["Si", 0.6667, 0.8333, 0.3973], ["Si", 0.5, 1.0, 0.3973], ["Si", 0.6667, 0.3333, 0.3973], ["Si", 0.8333, 0.6667, 0.3973], ["Si", 0.8333, 0.1667, 0.3973], ["C", 0.1667, 0.6667, 0.3829], ["C", 0.3333, 0.0, 0.3829], ["C", 0.1667, 0.1667, 0.3829], ["C", 0.3333, 0.5, 0.3829], ["C", 0.5, 0.8333, 0.3829], ["C", 0.5, 0.3333, 0.3829], ["C", 0.6667, 0.6667, 0.3829], ["C", 0.8333, 0.0, 0.3829], ["C", 0.6667, 0.1667, 0.3829], ["C", 0.8333, 0.5, 0.3829], ["C", 0.0, 0.8333, 0.3829], ["C", 0.0, 0.3333, 0.3829], ["H", 0.1667, 0.6667, 0.3583], ["H", 0.3333, 0.0, 0.3583], ["H", 0.1667, 0.1667, 0.3583], ["H", 0.3333, 0.5, 0.3583], ["H", 0.5, 0.8333, 0.3583], ["H", 0.5, 0.3333, 0.3583], ["H", 0.6667, 0.6667, 0.3583], ["H", 0.8333, 0.0, 0.3583], ["H", 0.6667, 0.1667, 0.3583], ["H", 0.8333, 0.5, 0.3583], ["H", 0.0, 0.8333, 0.3583], ["H", 0.0, 0.3333, 0.3583], ["Si", 0.009, 0.5031, 0.9985], ["Si", 0.1704, 0.8384, 0.9997], ["Si", 0.0039, 0.0021, 0.0007], ["Si", 0.1699, 0.3346, 1.0], ["Si", 0.3347, 0.6723, 0.0], ["Si", 0.3365, 0.1717, 0.0006], ["Si", 0.5024, 0.5035, 0.0004], ["Si", 0.676, 0.8409, 0.9984], ["Si", 0.4999, 0.0055, 0.9999], ["Si", 0.6672, 0.3336, 0.9993], ["Si", 0.8386, 0.6687, 0.9994], ["Si", 0.8338, 0.1678, 0.0006], ["C", 0.1695, 0.6714, 0.0151], ["C", 0.3348, 0.0045, 0.0153], ["C", 0.1699, 0.169, 0.0152], ["C", 0.3357, 0.5055, 0.0147], ["C", 0.5052, 0.8383, 0.013], ["C", 0.5035, 0.3377, 0.0153], ["C", 0.6709, 0.671, 0.0135], ["C", 0.8367, 0.0027, 0.0152], ["C", 0.6669, 0.1682, 0.015], ["C", 0.8373, 0.5, 0.013], ["C", 0.003, 0.8341, 0.0148], ["C", 0.0025, 0.3344, 0.0143], ["Si", 0.1668, 0.6674, 0.0576], ["Si", 0.3333, 0.0007, 0.0578], ["Si", 0.1673, 0.1671, 0.0577], ["Si", 0.3334, 0.501, 0.0575], ["Si", 0.5012, 0.8342, 0.0569], ["Si", 0.5006, 0.334, 0.0577], ["Si", 0.6675, 0.6677, 0.0571], ["Si", 0.8336, 0.0003, 0.0577], ["Si", 0.6664, 0.1668, 0.0576], ["Si", 0.8341, 0.4998, 0.0568], ["Si", 0.0007, 0.8331, 0.0575], ["Si", 0.0005, 0.3336, 0.0573], ["C", 0.1667, 0.5, 0.072], ["C", 0.3333, 0.8333, 0.072], ["C", 0.1667, 1.0, 0.072], ["C", 0.3333, 0.3333, 0.072], ["C", 0.5, 0.6667, 0.072], ["C", 0.5, 0.1667, 0.072], ["C", 0.6667, 0.5, 0.072], ["C", 0.8333, 0.8333, 0.072], ["C", 0.6667, 1.0, 0.072], ["C", 0.8333, 0.3333, 0.072], ["C", 0.0, 0.6667, 0.072], ["C", 0.0, 0.1667, 0.072], ["Si", 0.1667, 0.5, 0.1154], ["Si", 0.3333, 0.8333, 0.1154], ["Si", 0.1667, 1.0, 0.1154], ["Si", 0.3333, 0.3333, 0.1154], ["Si", 0.5, 0.6667, 0.1154], ["Si", 0.5, 0.1667, 0.1154], ["Si", 0.6667, 0.5, 0.1154], ["Si", 0.8333, 0.8333, 0.1154], ["Si", 0.6667, 1.0, 0.1154], ["Si", 0.8333, 0.3333, 0.1154], ["Si", 0.0, 0.6667, 0.1154], ["Si", 0.0, 0.1667, 0.1154], ["C", 0.1667, 0.6667, 0.1299], ["C", 0.3333, 0.0, 0.1299], ["C", 0.1667, 0.1667, 0.1299], ["C", 0.3333, 0.5, 0.1299], ["C", 0.5, 0.8333, 0.1299], ["C", 0.5, 0.3333, 0.1299], ["C", 0.6667, 0.6667, 0.1299], ["C", 0.8333, 0.0, 0.1299], ["C", 0.6667, 0.1667, 0.1299], ["C", 0.8333, 0.5, 0.1299], ["C", 0.0, 0.8333, 0.1299], ["C", 0.0, 0.3333, 0.1299], ["Si", 0.1667, 0.6667, 0.1732], ["Si", 0.3333, 0.0, 0.1732], ["Si", 0.1667, 0.1667, 0.1732], ["Si", 0.3333, 0.5, 0.1732], ["Si", 0.5, 0.8333, 0.1732], ["Si", 0.5, 0.3333, 0.1732], ["Si", 0.6667, 0.6667, 0.1732], ["Si", 0.8333, 0.0, 0.1732], ["Si", 0.6667, 0.1667, 0.1732], ["Si", 0.8333, 0.5, 0.1732], ["Si", 0.0, 0.8333, 0.1732], ["Si", 0.0, 0.3333, 0.1732], ["C", 1.0, 0.5, 0.1875], ["C", 0.1667, 0.8333, 0.1875], ["C", 0.0, 0.0, 0.1875], ["C", 0.1667, 0.3333, 0.1875], ["C", 0.3333, 0.6667, 0.1875], ["C", 0.3333, 0.1667, 0.1875], ["C", 0.5, 0.5, 0.1875], ["C", 0.6667, 0.8333, 0.1875], ["C", 0.5, 1.0, 0.1875], ["C", 0.6667, 0.3333, 0.1875], ["C", 0.8333, 0.6667, 0.1875], ["C", 0.8333, 0.1667, 0.1875], ["Si", 1.0, 0.5, 0.2309], ["Si", 0.1667, 0.8333, 0.2309], ["Si", 0.0, 0.0, 0.2309], ["Si", 0.1667, 0.3333, 0.2309], ["Si", 0.3333, 0.6667, 0.2309], ["Si", 0.3333, 0.1667, 0.2309], ["Si", 0.5, 0.5, 0.2309], ["Si", 0.6667, 0.8333, 0.2309], ["Si", 0.5, 1.0, 0.2309], ["Si", 0.6667, 0.3333, 0.2309], ["Si", 0.8333, 0.6667, 0.2309], ["Si", 0.8333, 0.1667, 0.2309], ["C", 0.1667, 0.6667, 0.2453], ["C", 0.3333, 0.0, 0.2453], ["C", 0.1667, 0.1667, 0.2453], ["C", 0.3333, 0.5, 0.2453], ["C", 0.5, 0.8333, 0.2453], ["C", 0.5, 0.3333, 0.2453], ["C", 0.6667, 0.6667, 0.2453], ["C", 0.8333, 0.0, 0.2453], ["C", 0.6667, 0.1667, 0.2453], ["C", 0.8333, 0.5, 0.2453], ["C", 0.0, 0.8333, 0.2453], ["C", 0.0, 0.3333, 0.2453], ["H", 0.1667, 0.6667, 0.2698], ["H", 0.3333, 0.0, 0.2698], ["H", 0.1667, 0.1667, 0.2698], ["H", 0.3333, 0.5, 0.2698], ["H", 0.5, 0.8333, 0.2698], ["H", 0.5, 0.3333, 0.2698], ["H", 0.6667, 0.6667, 0.2698], ["H", 0.8333, 0.0, 0.2698], ["H", 0.6667, 0.1667, 0.2698], ["H", 0.8333, 0.5, 0.2698], ["H", 0.0, 0.8333, 0.2698], ["H", 0.0, 0.3333, 0.2698], ["O", 0.1234, 0.6736, 0.715], ["Be", 0.5136, 0.7322, 0.7388], ["O", 0.6841, 0.2709, 0.7572], ["Be", 0.3729, 0.1585, 0.8125], ["O", 0.2063, 0.3323, 0.7712], ["O", 0.634, 0.9707, 0.9142], ["Be", 0.7347, 0.8462, 0.7372], ["Be", 0.936, 0.0832, 0.6877], ["Ge", 0.3721, 0.445, 0.8287], ["O", 0.0331, 0.2218, 0.7106], ["O", 0.7631, 0.817, 0.822], ["O", 0.31, 0.8358, 0.9135], ["O", 0.2556, 0.7202, 0.8565], ["Be", 0.4136, 0.2551, 0.6964], ["O", 0.2131, 0.4752, 0.7184], ["O", 0.1616, 0.8418, 0.6644], ["O", 0.9995, 0.5411, 0.6653], ["O", 0.5906, 0.834, 0.8619], ["O", 0.8271, 0.132, 0.6686], ["Be", 0.8332, 0.5351, 0.6783], ["Be", 0.4871, 0.1692, 0.9475], ["Be", 0.1517, 0.8956, 0.7998], ["O", 0.3194, 0.263, 0.8291], ["O", 0.6212, 0.3488, 0.8619], ["Be", 0.5466, 0.5625, 0.7752], ["O", 0.1155, 0.2983, 0.8715], ["O", 0.8579, 0.8354, 0.9142], ["O", 0.8176, 0.5682, 0.7142], ["O", 0.3564, 0.1654, 0.7742], ["O", 0.5164, 0.5233, 0.6675], ["Be", 0.8795, 0.948, 0.942], ["O", 0.0011, 0.9923, 0.9646], ["Be", 0.6919, 0.6506, 0.83], ["Be", 0.6263, 0.2293, 0.7228], ["O", 0.6449, 0.309, 0.9627], ["O", 0.9917, 0.9894, 0.6667], ["Be", 0.8358, 0.2935, 0.7526], ["O", 0.0284, 0.8472, 0.7144], ["O", 0.0476, 0.0781, 0.7591], ["O", 0.3264, 0.6885, 0.9624], ["O", 0.1775, 0.8244, 0.7707], ["O", 0.0228, 0.9115, 0.8045], ["O", 0.9311, 0.5772, 0.7645], ["Be", 0.3409, 0.8988, 0.7839], ["O", 0.4749, 0.0061, 0.9627], ["O", 0.7001, 0.8576, 0.9609], ["Be", 0.0464, 0.1714, 0.8488], ["Be", 0.572, 0.2067, 0.8806], ["Be", 0.6716, 0.8864, 0.8308], ["Be", 0.7802, 0.5347, 0.7784], ["Be", 0.2463, 0.6453, 0.7272], ["O", 0.6813, 0.0239, 0.8119], ["Be", 0.1647, 0.8407, 0.7277], ["O", 0.975, 0.0084, 0.8598], ["O", 0.393, 0.8024, 0.8033], ["Be", 0.8456, 0.176, 0.8063], ["O", 0.8632, 0.6931, 0.6639], ["Be", 0.2037, 0.3317, 0.6997], ["O", 0.2078, 0.6008, 0.7643], ["Be", 0.6659, 0.4899, 0.8782], ["Be", 0.9172, 0.9717, 0.8917], ["O", 0.6201, 0.7027, 0.7178], ["Ge", 0.7936, 0.1425, 0.9244], ["Be", 0.6558, 0.3551, 0.8273], ["O", 0.1924, 0.8464, 0.9627], ["O", 0.0388, 0.5078, 0.9624], ["Be", 0.044, 0.3726, 0.7148], ["Be", 0.3267, 0.986, 0.6804], ["O", 0.1925, 0.336, 0.6654], ["Be", 0.938, 0.1197, 0.7384], ["Be", 0.5871, 0.6694, 0.6846], ["Ge", 0.8603, 0.6737, 0.9228], ["O", 0.3589, 0.3897, 0.9173], ["Ge", 0.2541, 0.4275, 0.8919], ["O", 0.2961, 0.9646, 0.8186], ["Be", 0.4909, 0.5373, 0.9303], ["O", 0.8166, 0.9996, 0.7163], ["Be", 0.5674, 0.6828, 0.8768], ["Be", 0.1841, 0.593, 0.8322], ["Be", 0.3394, 0.6455, 0.7883], ["O", 0.7703, 0.5099, 0.8143], ["O", 0.8418, 0.667, 0.9628], ["Be", 0.5871, 0.9584, 0.8791], ["Be", 0.0064, 0.8473, 0.6794], ["O", 0.808, 0.2919, 0.8222], ["Be", 0.5807, 0.942, 0.7813], ["O", 0.8208, 0.1595, 0.9642], ["O", 0.0537, 0.5759, 0.8147], ["Be", 0.6886, 0.3383, 0.9255], ["O", 0.7174, 0.5018, 0.9128], ["Be", 0.9626, 0.9158, 0.7725], ["O", 0.6418, 0.5102, 0.7611], ["Be", 0.1789, 0.5603, 0.9446], ["Be", 0.6563, 0.469, 0.7279], ["Be", 0.5393, 0.1734, 0.775], ["O", 0.8398, 0.8017, 0.7543], ["O", 0.5423, 0.554, 0.8114], ["O", 0.4262, 0.5942, 0.7633], ["O", 0.3511, 0.1899, 0.963], ["Be", 0.0868, 0.6368, 0.779], ["O", 0.5296, 0.2087, 0.9141], ["Be", 0.3208, 0.3208, 0.9504], ["Be", 0.1445, 0.675, 0.6786], ["O", 0.4531, 0.957, 0.6652], ["Be", 0.0465, 0.2203, 0.7838], ["O", 0.7134, 0.3847, 0.6653], ["O", 0.6109, 0.084, 0.7126], ["O", 0.6259, 0.8608, 0.7601], ["O", 0.2689, 0.5238, 0.8164], ["Be", 0.3396, 0.8476, 0.9493], ["O", 0.4148, 0.7837, 0.7185], ["O", 0.2996, 0.6792, 0.6651], ["O", 0.9005, 0.2033, 0.7673], ["O", 0.5473, 0.681, 0.914], ["O", 0.5535, 0.3167, 0.7141], ["O", 0.3525, 0.1476, 0.6673], ["O", 0.2112, 0.5533, 0.9091], ["Be", 0.6161, 0.8282, 0.9295], ["O", 0.9208, 0.3892, 0.7252], ["O", 0.9909, 0.1794, 0.8167], ["O", 0.5803, 0.0826, 0.8629], ["O", 0.544, 0.2043, 0.8114], ["O", 0.9128, 0.0773, 0.9164], ["Be", 0.9493, 0.5479, 0.7295], ["O", 0.318, 0.9665, 0.7158], ["Ge", 0.1746, 0.9008, 0.9159], ["O", 0.6029, 0.8085, 0.6661], ["Be", 0.6434, 0.1402, 0.8292], ["Be", 0.8922, 0.4621, 0.8175], ["O", 0.4011, 0.5283, 0.8661], ["O", 0.482, 0.0047, 0.766], ["Be", 0.8851, 0.7327, 0.7288], ["Be", 0.3329, 0.8458, 0.8326], ["O", 0.4891, 0.49, 0.9636], ["Be", 0.9243, 0.9167, 0.8296], ["Ge", 0.2421, 0.2025, 0.7533], ["O", 0.6752, 0.6266, 0.8653], ["Be", 0.7262, 0.0617, 0.6984], ["Be", 0.2512, 0.7031, 0.8914], ["O", 0.8022, 0.2966, 0.9117], ["O", 0.1928, 0.3376, 0.9636], ["Be", 0.2568, 0.4823, 0.754], ["Be", 0.4585, 0.9618, 0.7281], ["O", 0.2925, 0.263, 0.7158], ["Be", 0.4443, 0.8086, 0.681], ["O", 0.0286, 0.7094, 0.91]]}, "structure_after_r2scan": {"lattice_angstrom": [[9.228, 5.328, 0.0], [-9.228, 5.328, 0.0], [0.0, 0.0, 43.626]], "sites_fractional": [["Si", 0.9954, 0.5024, 0.6279], ["Si", 0.1639, 0.8334, 0.6258], ["Si", 0.9972, 0.9978, 0.6284], ["Si", 0.1711, 0.3331, 0.6296], ["Si", 0.3234, 0.6637, 0.6273], ["Si", 0.3358, 0.1638, 0.6297], ["Si", 0.5007, 0.5018, 0.6301], ["Si", 0.6527, 0.8267, 0.6287], ["Si", 0.4908, 0.9915, 0.6283], ["Si", 0.6728, 0.3406, 0.6295], ["Si", 0.8355, 0.6708, 0.6266], ["Si", 0.829, 0.1591, 0.6313], ["C", 0.161, 0.6651, 0.6121], ["C", 0.3309, 0.9991, 0.6127], ["C", 0.1662, 0.1636, 0.6147], ["C", 0.3326, 0.5006, 0.6141], ["C", 0.4925, 0.8293, 0.6125], ["C", 0.4989, 0.333, 0.6153], ["C", 0.6652, 0.667, 0.614], ["C", 0.827, 0.9944, 0.6149], ["C", 0.663, 0.1635, 0.6165], ["C", 0.8326, 0.5025, 0.6118], ["C", 0.9996, 0.8359, 0.6123], ["C", 0.9967, 0.3304, 0.6165], ["Si", 0.1659, 0.6665, 0.5698], ["Si", 0.3333, 0.0005, 0.5702], ["Si", 0.1672, 0.1662, 0.5712], ["Si", 0.3339, 0.5006, 0.571], ["Si", 0.4991, 0.8328, 0.5702], ["Si", 0.5001, 0.3337, 0.5715], ["Si", 0.6666, 0.6671, 0.5708], ["Si", 0.8322, 0.999, 0.5712], ["Si", 0.6665, 0.1663, 0.5719], ["Si", 0.8336, 0.5008, 0.5699], ["Si", 0.0003, 0.8343, 0.5699], ["Si", 0.9994, 0.3328, 0.5719], ["C", 0.1667, 0.5, 0.5561], ["C", 0.3333, 0.8333, 0.5561], ["C", 0.1667, 1.0, 0.5561], ["C", 0.3333, 0.3333, 0.5561], ["C", 0.5, 0.6667, 0.5561], ["C", 0.5, 0.1667, 0.5561], ["C", 0.6667, 0.5, 0.5561], ["C", 0.8333, 0.8333, 0.5561], ["C", 0.6667, 1.0, 0.5561], ["C", 0.8333, 0.3333, 0.5561], ["C", 0.0, 0.6667, 0.5561], ["C", 0.0, 0.1667, 0.5561], ["Si", 0.1667, 0.5, 0.5127], ["Si", 0.3333, 0.8333, 0.5127], ["Si", 0.1667, 1.0, 0.5127], ["Si", 0.3333, 0.3333, 0.5127], ["Si", 0.5, 0.6667, 0.5127], ["Si", 0.5, 0.1667, 0.5127], ["Si", 0.6667, 0.5, 0.5127], ["Si", 0.8333, 0.8333, 0.5127], ["Si", 0.6667, 1.0, 0.5127], ["Si", 0.8333, 0.3333, 0.5127], ["Si", 0.0, 0.6667, 0.5127], ["Si", 0.0, 0.1667, 0.5127], ["C", 0.1667, 0.6667, 0.4983], ["C", 0.3333, 0.0, 0.4983], ["C", 0.1667, 0.1667, 0.4983], ["C", 0.3333, 0.5, 0.4983], ["C", 0.5, 0.8333, 0.4983], ["C", 0.5, 0.3333, 0.4983], ["C", 0.6667, 0.6667, 0.4983], ["C", 0.8333, 0.0, 0.4983], ["C", 0.6667, 0.1667, 0.4983], ["C", 0.8333, 0.5, 0.4983], ["C", 0.0, 0.8333, 0.4983], ["C", 0.0, 0.3333, 0.4983], ["Si", 0.1667, 0.6667, 0.455], ["Si", 0.3333, 0.0, 0.455], ["Si", 0.1667, 0.1667, 0.455], ["Si", 0.3333, 0.5, 0.455], ["Si", 0.5, 0.8333, 0.455], ["Si", 0.5, 0.3333, 0.455], ["Si", 0.6667, 0.6667, 0.455], ["Si", 0.8333, 0.0, 0.455], ["Si", 0.6667, 0.1667, 0.455], ["Si", 0.8333, 0.5, 0.455], ["Si", 0.0, 0.8333, 0.455], ["Si", 0.0, 0.3333, 0.455], ["C", 1.0, 0.5, 0.4407], ["C", 0.1667, 0.8333, 0.4407], ["C", 0.0, 0.0, 0.4407], ["C", 0.1667, 0.3333, 0.4407], ["C", 0.3333, 0.6667, 0.4407], ["C", 0.3333, 0.1667, 0.4407], ["C", 0.5, 0.5, 0.4407], ["C", 0.6667, 0.8333, 0.4407], ["C", 0.5, 1.0, 0.4407], ["C", 0.6667, 0.3333, 0.4407], ["C", 0.8333, 0.6667, 0.4407], ["C", 0.8333, 0.1667, 0.4407], ["Si", 1.0, 0.5, 0.3973], ["Si", 0.1667, 0.8333, 0.3973], ["Si", 0.0, 0.0, 0.3973], ["Si", 0.1667, 0.3333, 0.3973], ["Si", 0.3333, 0.6667, 0.3973], ["Si", 0.3333, 0.1667, 0.3973], ["Si", 0.5, 0.5, 0.3973], ["Si", 0.6667, 0.8333, 0.3973], ["Si", 0.5, 1.0, 0.3973], ["Si", 0.6667, 0.3333, 0.3973], ["Si", 0.8333, 0.6667, 0.3973], ["Si", 0.8333, 0.1667, 0.3973], ["C", 0.1667, 0.6667, 0.3829], ["C", 0.3333, 0.0, 0.3829], ["C", 0.1667, 0.1667, 0.3829], ["C", 0.3333, 0.5, 0.3829], ["C", 0.5, 0.8333, 0.3829], ["C", 0.5, 0.3333, 0.3829], ["C", 0.6667, 0.6667, 0.3829], ["C", 0.8333, 0.0, 0.3829], ["C", 0.6667, 0.1667, 0.3829], ["C", 0.8333, 0.5, 0.3829], ["C", 0.0, 0.8333, 0.3829], ["C", 0.0, 0.3333, 0.3829], ["H", 0.1667, 0.6667, 0.3583], ["H", 0.3333, 0.0, 0.3583], ["H", 0.1667, 0.1667, 0.3583], ["H", 0.3333, 0.5, 0.3583], ["H", 0.5, 0.8333, 0.3583], ["H", 0.5, 0.3333, 0.3583], ["H", 0.6667, 0.6667, 0.3583], ["H", 0.8333, 0.0, 0.3583], ["H", 0.6667, 0.1667, 0.3583], ["H", 0.8333, 0.5, 0.3583], ["H", 0.0, 0.8333, 0.3583], ["H", 0.0, 0.3333, 0.3583], ["Si", 0.0087, 0.5015, 0.9981], ["Si", 0.1699, 0.8364, 0.9996], ["Si", 0.0035, 0.0005, 0.0002], ["Si", 0.1697, 0.3335, 0.9994], ["Si", 0.3353, 0.6701, 0.9998], ["Si", 0.3363, 0.1696, 0.0004], ["Si", 0.5021, 0.5009, 0.0002], ["Si", 0.6757, 0.8384, 0.9983], ["Si", 0.4994, 0.0026, 0.9996], ["Si", 0.667, 0.3312, 0.9989], ["Si", 0.8376, 0.666, 0.9992], ["Si", 0.8333, 0.1659, 0.0002], ["C", 0.1688, 0.6684, 0.0149], ["C", 0.3336, 0.0018, 0.015], ["C", 0.1686, 0.1665, 0.0148], ["C", 0.3347, 0.5027, 0.0144], ["C", 0.5047, 0.8356, 0.0128], ["C", 0.5027, 0.335, 0.0151], ["C", 0.6699, 0.6681, 0.0133], ["C", 0.8362, 0.0006, 0.015], ["C", 0.6661, 0.1655, 0.0147], ["C", 0.8364, 0.4974, 0.0128], ["C", 0.0018, 0.8313, 0.0145], ["C", 0.0013, 0.3315, 0.014], ["Si", 0.167, 0.6674, 0.0575], ["Si", 0.3335, 0.0008, 0.0577], ["Si", 0.1673, 0.1671, 0.0576], ["Si", 0.3337, 0.501, 0.0574], ["Si", 0.5015, 0.8342, 0.0569], ["Si", 0.501, 0.3339, 0.0576], ["Si", 0.6676, 0.6674, 0.057], ["Si", 0.8339, 0.0004, 0.0576], ["Si", 0.6665, 0.1666, 0.0575], ["Si", 0.8343, 0.4996, 0.0567], ["Si", 0.0009, 0.8332, 0.0574], ["Si", 0.0007, 0.3336, 0.0572], ["C", 0.1667, 0.5, 0.072], ["C", 0.3333, 0.8333, 0.072], ["C", 0.1667, 1.0, 0.072], ["C", 0.3333, 0.3333, 0.072], ["C", 0.5, 0.6667, 0.072], ["C", 0.5, 0.1667, 0.072], ["C", 0.6667, 0.5, 0.072], ["C", 0.8333, 0.8333, 0.072], ["C", 0.6667, 1.0, 0.072], ["C", 0.8333, 0.3333, 0.072], ["C", 0.0, 0.6667, 0.072], ["C", 0.0, 0.1667, 0.072], ["Si", 0.1667, 0.5, 0.1154], ["Si", 0.3333, 0.8333, 0.1154], ["Si", 0.1667, 1.0, 0.1154], ["Si", 0.3333, 0.3333, 0.1154], ["Si", 0.5, 0.6667, 0.1154], ["Si", 0.5, 0.1667, 0.1154], ["Si", 0.6667, 0.5, 0.1154], ["Si", 0.8333, 0.8333, 0.1154], ["Si", 0.6667, 1.0, 0.1154], ["Si", 0.8333, 0.3333, 0.1154], ["Si", 0.0, 0.6667, 0.1154], ["Si", 0.0, 0.1667, 0.1154], ["C", 0.1667, 0.6667, 0.1299], ["C", 0.3333, 0.0, 0.1299], ["C", 0.1667, 0.1667, 0.1299], ["C", 0.3333, 0.5, 0.1299], ["C", 0.5, 0.8333, 0.1299], ["C", 0.5, 0.3333, 0.1299], ["C", 0.6667, 0.6667, 0.1299], ["C", 0.8333, 0.0, 0.1299], ["C", 0.6667, 0.1667, 0.1299], ["C", 0.8333, 0.5, 0.1299], ["C", 0.0, 0.8333, 0.1299], ["C", 0.0, 0.3333, 0.1299], ["Si", 0.1667, 0.6667, 0.1732], ["Si", 0.3333, 0.0, 0.1732], ["Si", 0.1667, 0.1667, 0.1732], ["Si", 0.3333, 0.5, 0.1732], ["Si", 0.5, 0.8333, 0.1732], ["Si", 0.5, 0.3333, 0.1732], ["Si", 0.6667, 0.6667, 0.1732], ["Si", 0.8333, 0.0, 0.1732], ["Si", 0.6667, 0.1667, 0.1732], ["Si", 0.8333, 0.5, 0.1732], ["Si", 0.0, 0.8333, 0.1732], ["Si", 0.0, 0.3333, 0.1732], ["C", 1.0, 0.5, 0.1875], ["C", 0.1667, 0.8333, 0.1875], ["C", 0.0, 0.0, 0.1875], ["C", 0.1667, 0.3333, 0.1875], ["C", 0.3333, 0.6667, 0.1875], ["C", 0.3333, 0.1667, 0.1875], ["C", 0.5, 0.5, 0.1875], ["C", 0.6667, 0.8333, 0.1875], ["C", 0.5, 1.0, 0.1875], ["C", 0.6667, 0.3333, 0.1875], ["C", 0.8333, 0.6667, 0.1875], ["C", 0.8333, 0.1667, 0.1875], ["Si", 1.0, 0.5, 0.2309], ["Si", 0.1667, 0.8333, 0.2309], ["Si", 0.0, 0.0, 0.2309], ["Si", 0.1667, 0.3333, 0.2309], ["Si", 0.3333, 0.6667, 0.2309], ["Si", 0.3333, 0.1667, 0.2309], ["Si", 0.5, 0.5, 0.2309], ["Si", 0.6667, 0.8333, 0.2309], ["Si", 0.5, 1.0, 0.2309], ["Si", 0.6667, 0.3333, 0.2309], ["Si", 0.8333, 0.6667, 0.2309], ["Si", 0.8333, 0.1667, 0.2309], ["C", 0.1667, 0.6667, 0.2453], ["C", 0.3333, 0.0, 0.2453], ["C", 0.1667, 0.1667, 0.2453], ["C", 0.3333, 0.5, 0.2453], ["C", 0.5, 0.8333, 0.2453], ["C", 0.5, 0.3333, 0.2453], ["C", 0.6667, 0.6667, 0.2453], ["C", 0.8333, 0.0, 0.2453], ["C", 0.6667, 0.1667, 0.2453], ["C", 0.8333, 0.5, 0.2453], ["C", 0.0, 0.8333, 0.2453], ["C", 0.0, 0.3333, 0.2453], ["H", 0.1667, 0.6667, 0.2698], ["H", 0.3333, 0.0, 0.2698], ["H", 0.1667, 0.1667, 0.2698], ["H", 0.3333, 0.5, 0.2698], ["H", 0.5, 0.8333, 0.2698], ["H", 0.5, 0.3333, 0.2698], ["H", 0.6667, 0.6667, 0.2698], ["H", 0.8333, 0.0, 0.2698], ["H", 0.6667, 0.1667, 0.2698], ["H", 0.8333, 0.5, 0.2698], ["H", 0.0, 0.8333, 0.2698], ["H", 0.0, 0.3333, 0.2698], ["O", 0.1236, 0.6612, 0.7147], ["Be", 0.5122, 0.7182, 0.7385], ["O", 0.685, 0.258, 0.7569], ["Be", 0.3739, 0.1485, 0.812], ["O", 0.2036, 0.318, 0.7707], ["O", 0.6298, 0.961, 0.9143], ["Be", 0.7337, 0.8342, 0.7372], ["Be", 0.9352, 0.0726, 0.6876], ["Ge", 0.3706, 0.4324, 0.8293], ["O", 0.0336, 0.2095, 0.7101], ["O", 0.7632, 0.8099, 0.822], ["O", 0.3063, 0.8258, 0.9131], ["O", 0.2549, 0.7045, 0.856], ["Be", 0.4122, 0.2421, 0.6969], ["O", 0.2132, 0.4627, 0.7181], ["O", 0.1605, 0.8361, 0.6642], ["O", 0.9982, 0.5358, 0.6647], ["O", 0.5878, 0.8241, 0.862], ["O", 0.8265, 0.1243, 0.6684], ["Be", 0.8322, 0.5277, 0.6781], ["Be", 0.4845, 0.1628, 0.9475], ["Be", 0.1508, 0.8798, 0.7998], ["O", 0.3204, 0.2513, 0.8284], ["O", 0.6127, 0.338, 0.8618], ["Be", 0.5466, 0.5478, 0.7754], ["O", 0.1172, 0.294, 0.8691], ["O", 0.8535, 0.826, 0.9142], ["O", 0.8172, 0.556, 0.7138], ["O", 0.3555, 0.1518, 0.774], ["O", 0.5158, 0.5178, 0.6668], ["Be", 0.8749, 0.9389, 0.9422], ["O", 0.0006, 0.9882, 0.964], ["Be", 0.6846, 0.6471, 0.8309], ["Be", 0.6257, 0.2158, 0.723], ["O", 0.6435, 0.304, 0.9623], ["O", 0.9911, 0.9819, 0.6665], ["Be", 0.8365, 0.2795, 0.7526], ["O", 0.0271, 0.8332, 0.7144], ["O", 0.0474, 0.0626, 0.7581], ["O", 0.3273, 0.6829, 0.9619], ["O", 0.1782, 0.8125, 0.77], ["O", 0.0222, 0.8967, 0.8045], ["O", 0.9319, 0.5674, 0.7637], ["Be", 0.3404, 0.8875, 0.784], ["O", 0.4727, 0.0001, 0.9622], ["O", 0.7003, 0.8526, 0.9607], ["Be", 0.0469, 0.1581, 0.8486], ["Be", 0.5674, 0.1956, 0.8805], ["Be", 0.6714, 0.8783, 0.8313], ["Be", 0.7806, 0.5171, 0.7786], ["Be", 0.2456, 0.6331, 0.7273], ["O", 0.6783, 0.0095, 0.8117], ["Be", 0.1649, 0.8288, 0.7283], ["O", 0.9776, 0.9966, 0.8603], ["O", 0.3987, 0.7903, 0.8023], ["Be", 0.8446, 0.1567, 0.8066], ["O", 0.8617, 0.6863, 0.6638], ["Be", 0.2042, 0.32, 0.6996], ["O", 0.2076, 0.5877, 0.7641], ["Be", 0.6615, 0.4798, 0.8782], ["Be", 0.9173, 0.9626, 0.8921], ["O", 0.62, 0.6923, 0.7173], ["Ge", 0.7895, 0.1331, 0.9243], ["Be", 0.6441, 0.3455, 0.8273], ["O", 0.1901, 0.8373, 0.9622], ["O", 0.0378, 0.5035, 0.9619], ["Be", 0.0444, 0.3595, 0.7151], ["Be", 0.3249, 0.9765, 0.6804], ["O", 0.1946, 0.33, 0.6651], ["Be", 0.9384, 0.1058, 0.7382], ["Be", 0.5881, 0.6628, 0.6842], ["Ge", 0.8561, 0.6647, 0.9227], ["O", 0.3565, 0.3789, 0.9169], ["Ge", 0.2506, 0.4164, 0.8919], ["O", 0.2972, 0.9472, 0.8179], ["Be", 0.4868, 0.5281, 0.9302], ["O", 0.816, 0.9873, 0.7156], ["Be", 0.564, 0.6738, 0.8774], ["Be", 0.1804, 0.5737, 0.8325], ["Be", 0.3396, 0.631, 0.7881], ["O", 0.7703, 0.4863, 0.8135], ["O", 0.8396, 0.6606, 0.9625], ["Be", 0.5835, 0.9483, 0.8794], ["Be", 0.006, 0.8387, 0.6797], ["O", 0.8129, 0.2715, 0.8228], ["Be", 0.5717, 0.9207, 0.7823], ["O", 0.8195, 0.1549, 0.9638], ["O", 0.0512, 0.5567, 0.8143], ["Be", 0.6861, 0.329, 0.9252], ["O", 0.7158, 0.4923, 0.9123], ["Be", 0.9624, 0.903, 0.7728], ["O", 0.6433, 0.4977, 0.7609], ["Be", 0.1794, 0.5509, 0.9449], ["Be", 0.657, 0.4553, 0.7279], ["Be", 0.5435, 0.1598, 0.7754], ["O", 0.8393, 0.791, 0.7541], ["O", 0.5421, 0.5406, 0.8116], ["O", 0.4265, 0.5794, 0.7628], ["O", 0.3485, 0.1846, 0.9626], ["Be", 0.0841, 0.6199, 0.7792], ["O", 0.5266, 0.1994, 0.914], ["Be", 0.319, 0.3151, 0.9505], ["Be", 0.1436, 0.6655, 0.6786], ["O", 0.4505, 0.9491, 0.6646], ["Be", 0.045, 0.2053, 0.7836], ["O", 0.7128, 0.3785, 0.6647], ["O", 0.6093, 0.071, 0.7122], ["O", 0.6233, 0.8479, 0.7597], ["O", 0.269, 0.5104, 0.8158], ["Be", 0.3414, 0.84, 0.9489], ["O", 0.4135, 0.7711, 0.7183], ["O", 0.2983, 0.6727, 0.6646], ["O", 0.9005, 0.1882, 0.7666], ["O", 0.5428, 0.672, 0.9142], ["O", 0.5547, 0.3042, 0.7134], ["O", 0.3524, 0.1405, 0.667], ["O", 0.208, 0.5425, 0.909], ["Be", 0.6126, 0.8193, 0.9299], ["O", 0.92, 0.3756, 0.7248], ["O", 0.9889, 0.1557, 0.8161], ["O", 0.5784, 0.0726, 0.8629], ["O", 0.5452, 0.1932, 0.8112], ["O", 0.909, 0.0689, 0.9159], ["Be", 0.9492, 0.5349, 0.7292], ["O", 0.3174, 0.9552, 0.7155], ["Ge", 0.1702, 0.8885, 0.9182], ["O", 0.6018, 0.8017, 0.6656], ["Be", 0.6479, 0.1315, 0.8297], ["Be", 0.8898, 0.4397, 0.8186], ["O", 0.399, 0.5179, 0.8663], ["O", 0.481, 0.9918, 0.7658], ["Be", 0.885, 0.7186, 0.7295], ["Be", 0.3352, 0.8302, 0.8323], ["O", 0.487, 0.4836, 0.9633], ["Be", 0.9259, 0.9073, 0.8297], ["Ge", 0.2411, 0.1888, 0.7535], ["O", 0.6719, 0.6175, 0.8656], ["Be", 0.7256, 0.0497, 0.6984], ["Be", 0.2486, 0.692, 0.8911], ["O", 0.7987, 0.2865, 0.9108], ["O", 0.1912, 0.3364, 0.9629], ["Be", 0.2563, 0.4684, 0.7539], ["Be", 0.4573, 0.9498, 0.7284], ["O", 0.2919, 0.2505, 0.7158], ["Be", 0.4423, 0.8004, 0.681], ["O", 0.0242, 0.7014, 0.9092]]}, "definitions": "The barrier for holes is the channel's valence edge less the insulator's, and that for electrons is the insulator's conduction edge less the channel's. By our own rule, the glass's valence edge passes over one filled level for every 20 anions, which in oxides usually puts it 0.2 to 0.7 eV under the highest, and with nitrogen can put it further. Its conduction edge passes over up to as many empty levels that are spread over fewer than ten atoms.", "run_times": ["r²SCAN and HSE06 on the channel's crystal (8 atoms): 8 s on 16 vCPUs (Intel Xeon).", "melt, quench and vibrations of the glass with PET-MAD, 6 runs (145 atoms): 3,187 to 4,800 s each on 4 vCPUs (AMD EPYC).", "r²SCAN relaxation of the glass in the DFT code, 6 runs (145 atoms): 124 to 585 s each on 16 vCPUs (AMD EPYC, Intel Xeon).", "levels of the glass in the DFT code, once with HSE06 and twice with dielectric-dependent PBE0, 6 runs (145 atoms): 192 to 377 s each on 16 vCPUs (AMD EPYC, Intel Xeon).", "melt and quench of the insulator on the channel with PET-MAD, 10 runs (314 atoms): 1,521 to 2,587 s each on 16 vCPUs (AMD EPYC).", "r²SCAN relaxation of the stack in the DFT code, 10 runs (410 atoms): 165 to 643 s each on 16 vCPUs (AMD EPYC, Intel Xeon)."]}